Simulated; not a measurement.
{"formula": "KTlFeBr5", "space_group": "C2/c", "property": "magnetocrystalline anisotropy and orbital moments", "method": {"name": "r²SCAN with spin–orbit coupling, in the projected form, by second variation", "program": "dft", "known_error": "On insulators with first-row d³ or high-spin d⁵ ions in our tests, it missed the measured anisotropy by up to 0.35 meV per magnetic atom. On eight of those in the DFT code, second variation missed by up to 0.13 meV, which was half of that crystal's measured value, and gave the wrong sign for one with a tiny anisotropy. r²SCAN has no unique form for spins that can tilt. On 60 random magnets with small cells, in the DFT code but with older PAW data and coarser k-meshes, the spin–orbit part in its multicollinear form, which we trust less, differed from the projected form's by a median of 21%, and had the other sign for 6. In the projected form, second variation came within 10% of self-consistent runs for 56 of the 58 of those that had both."}, "notes": ["These values belong to the calculated collinear order, which may well not be the real one, and another order would have others.", "With so heavy an element, second variation can be a third off a self-consistent result.", "The anisotropy is for 0 K, and includes the dipolar energy. We haven't tested the orbital moments against measurements.", "An element's sites are numbered as they come in the structure.", "The remaining notes are on the crystal's structure and ground state.", "In our tests on five chlorides and bromides, the gap in r²SCAN with a U was up to 1.5 eV too narrow.", "r²SCAN+U+rVV10 can choose the wrong magnetic order, or give one to a crystal that really has none."], "caution": "The crystal's structure or ground state is in some doubt; see the notes after the results.", "values": {"anisotropy_constant_MJ_per_m3": 0.1, "anisotropy_energy_meV_per_magnetic_atom": 0.18, "easy_axis": "[0.29 0 1]", "hard_axis": "[401]", "direction_is_clear_of_the_known_error": false, "orbital_moments_μB": {"spins along [0.29 0 1]": {"Fe": 0.072, "Br2": 0.011, "Br3": 0.016}, "spins along b": {"Fe": 0.06, "Br2": 0.011, "Br3": 0.016}}}, "structure": {"cell": {"a": 10.772, "b": 15.262, "c": 7.845, "beta": 122.14}, "sites": [["K", "4c", 0.25, 0.25, 0], ["Tl", "4e", 0, 0.0888, 0.25], ["Fe", "4e", 0, 0.395, 0.25], ["Br", "4e", 0, 0.8933, 0.25], ["Br", "8f", 0.0717, 0.2967, 0.5222], ["Br", "8f", 0.1979, 0.4804, 0.3083]], "relaxed_in": "r²SCAN+U+rVV10 (U = 2.5 eV on Fe)", "starting_structure": "a calculated one from the Alexandria database"}, "ground_state": {"method": "r²SCAN+U+rVV10", "program": "dft", "energy_above_hull_meV_per_atom": 77, "magnetic_order": "antiferromagnetic"}, "notes_on_the_results": {"notes": ["In the calculated order, spins are opposed in all of the Fe–Fe pairs at 5.07 Å and in all at 6.44 Å. The real crystal's pattern can be another.", "Spin–orbit coupling is added to the collinear state by second variation. In r²SCAN the spin moments within atomic spheres are Fe ±3.76, Br2 ±0.13, Br3 ±0.16 μB. This calculation leaves out the U, so its moments and gap differ from the ground state's. Without spin–orbit coupling, and on a rough k-mesh, the gap is about 1.6 eV.", "The easiest direction comes out as [0.29 0 1]. Spins along b cost 0.176 meV per magnetic atom more, and along [401], the hardest, 0.297. The barrier between the first two is K = 0.103 MJ/m³, to within about 0.007 from the k-points and their smearing. In our tests on insulators semilocal functionals have missed by as much as this K, so which direction is easiest is in some doubt.", "In meV per magnetic atom, the energy along b less that along [0.29 0 1] is made of +0.178 from spin–orbit coupling in second variation and −0.002 from the dipolar fields between the atoms (without a sample's shape). Half the change in each element's spin–orbit energy is K −0.001, Tl −0.002, Fe +0.320, Br −0.133. That splits what two elements cause together equally between them, and would add up to the first part if second order were exact.", "Orbital moments are means over a site's atoms, projected on orthogonalised (Löwdin) atomic orbitals, in second variation, and positive where parallel to the atom's spin.", "The dipolar part is summed over the spin density of the run without spin–orbit coupling. It leaves out each atom's field on itself, taking an atom to be all the points that lie nearest to it. With touching spheres as the atoms, it would be −0.001 meV per magnetic atom, in place of −0.002.", "In its projected form, r²SCAN sees the spin density only along the direction that is being tested, so a tilt of the spins away from that direction has no exchange field.", "The finest k-mesh has 216 points, with a smearing of 0.05 eV. The directions are compared by their free energies at that smearing. The PAW data and the cutoff, of 561 eV, are the defaults of the DFT code.", "The remaining notes are on the crystal's structure and ground state.", "The crystal's relaxation moved far from the starting structure."]}, "run_times": {"this_property": ["r²SCAN single point (16 atoms, 3×3×3 k-mesh, spin-polarised): 33 s on 4 vCPUs (Intel Xeon).", "NumPy and SciPy, dipolar sum over the spin density: 21 s on 4 vCPUs (Intel Xeon).", "r²SCAN single point with force-theorem magnetic anisotropy, continued from the converged state (16 atoms, 3×3×3 k-mesh, 6×6×6 k-mesh for the non-self-consistent bands, spin-polarised): 5.2 min on 4 vCPUs (Intel Xeon).", "Together these used 24 vCPU-minutes."]}}